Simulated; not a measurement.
{"formula": "Rb2Li3AlO4", "space_group": "Ibam", "property": "refractive index and optical absorption", "method": {"name": "r²SCAN by independent particles, moved to HSE06's gap, without excitons, local fields, phonons or spin–orbit coupling", "program": "dft", "known_error": "In our tests on 54 crystals with direct gaps over 1.2 eV, it missed the refractive index measured below the gap by 3% on average, while Abbe numbers were about a quarter too high, and absorption near the edge was often only half the measured."}, "notes": ["The remaining notes are on the crystal's structure and ground state.", "The gap in r²SCAN is typically 20 to 30% too narrow, by our tests."], "values": {"refractive_index_at_long_wavelengths": 1.64, "electronic_permittivity": 2.69, "refractive_index_at_589_nm": 1.66, "refractive_index_at_589_nm_by_polarisation": {"along a": 1.65, "along b": 1.65, "along c": 1.67}, "birefringence_at_long_wavelengths": 0.021, "birefringence_at_589_nm": 0.024, "abbe_number": 53, "onset_of_direct_absorption_at_1_per_μm_eV": 6.26, "onset_above_band_gap_eV": 0.53, "onset_of_direct_absorption_at_10_per_μm_eV": 6.92, "direct_absorption_at_589_nm_per_μm": 0, "efficiency_of_an_ideal_solar_cell_0.5_μm_thick_by_direct_absorption_percent": 0.0}, "structure": {"cell": {"a": 4.848, "b": 9.602, "c": 11.352}, "sites": [["Rb", "8j", 0.2311, 0.1298, 0], ["Li", "4a", 0, 0, 0.25], ["Li", "8g", 0, 0.239, 0.25], ["Al", "4b", 0.5, 0, 0.25], ["O", "16k", 0.225, 0.3857, 0.1726]], "relaxed_in": "r²SCAN", "starting_structure": "a guess, made by putting other elements into another crystal's structure, and relaxing or resizing it with learned potentials"}, "ground_state": {"method": "r²SCAN", "program": "dft", "energy_above_hull_meV_per_atom": 0, "magnetic_order": "none"}, "notes_on_the_results": {"notes": ["Every transition is moved up by 0.85 eV, which makes the least direct gap 5.89 eV, as in HSE06. The band gap in HSE06 is 5.73 eV, and without phonons nothing is absorbed between the two.", "The transition across r²SCAN's least direct gap, at Γ, is weak: its Kane energy 2|p|²/m is 0.20 eV, as a mean over polarisations (0.61 along a, 0.00 along b and 0.00 along c). The first transition at that point whose mean Kane energy is 1 eV or more lies 0.33 eV higher.", "Direct absorption that is under 1 per μm, but can still matter in a thick piece, begins at the least direct gap of 5.89 eV.", "Some polarisation reaches 1 per μm at 6.23 eV, and at 6.38 eV all of them do, a spread of 0.15 eV. By axis, it is first reached at 6.31 eV along a, 6.23 eV along b and 6.38 eV along c.", "Up to 13 eV, the mean ε₂, smoothed by 0.1 eV, has a peak of 3.8 at 9.0 eV.", "The onsets share the error of HSE06's gap. In our tests on crystals other than halides to which it gave 4 to 6 eV, HSE06 missed 14 measured band gaps by 0.4 eV on average, nearly always too narrow, and 28 edges of absorption by as much, either way."]}, "run_times": {"this_property": ["HSE06 single point with band energies (20 atoms, 24 k-points, bands at 2 k-points): 15 s on 16 vCPUs (Intel Xeon).", "r²SCAN single point with independent-particle optics (20 atoms, 81 k-points, 112 bands, k·p interpolation between the k-points): 50 s on 4 vCPUs (Intel Xeon).", "r²SCAN single point with independent-particle optics (20 atoms, 81 k-points, 1 k-point for the optics, 38 empty bands): 30 s on 4 vCPUs (Intel Xeon).", "Together these used 9.3 vCPU-minutes."]}}